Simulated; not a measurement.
{"formula": "Sr13Rh2", "space_group": "P-1", "property": "electric field gradients and quadrupole couplings", "method": {"name": "r²SCAN", "program": "dft", "known_error": "In our tests on 74 crystals, none a known magnet or with a U, 83 quadrupole couplings lay typically 10% from the measured ones, but small ones can be far off, and in four salts with nearly degenerate d orbitals Fe's Mössbauer splittings were mostly 1.6 to 3 times too large."}, "notes": ["The gradients are for atoms at rest. Vzz is the tensor's principal value of largest size. A coupling is the size of eQVzz/h, for the isotope's tabulated quadrupole moment Q (Stone, IAEA, INDC(NDS)-0833, 2021). A site's number counts its element's sites in the structure's order."], "caution": "Some of these results are doubtful; see the notes after them.", "structure": {"cell": {"a": 7.461, "b": 9.618, "c": 11.368, "alpha": 64.95, "beta": 83.49, "gamma": 82.55}, "sites": [["Sr", "1a", 0, 0, 0], ["Sr", "2i", 0.0839, 0.8537, 0.6963], ["Sr", "2i", 0.1386, 0.7015, 0.3805], ["Sr", "2i", 0.2325, 0.5334, 0.0804], ["Sr", "2i", 0.3028, 0.3758, 0.7681], ["Sr", "2i", 0.3763, 0.2281, 0.4715], ["Sr", "2i", 0.4748, 0.0698, 0.1581], ["Rh", "2i", 0.1921, 0.1146, 0.7326]], "relaxed_in": "r²SCAN", "starting_structure": "a calculated one from the Open Quantum Materials Database"}, "values": {"sites": {"Sr1": {"Vzz_1e21_V_per_m2": -7.23, "asymmetry": 0.03, "Vzz_axis": "towards a neighbouring Rh", "isotope": "87Sr", "quadrupole_coupling_size_MHz": 53.3, "highest_NQR_line_MHz": 8.88}, "Sr2": {"Vzz_1e21_V_per_m2": -3.58, "asymmetry": 0.03, "Vzz_axis": "towards a neighbouring Rh", "isotope": "87Sr", "quadrupole_coupling_size_MHz": 26.4, "highest_NQR_line_MHz": 4.4}, "Sr3": {"Vzz_1e21_V_per_m2": -3.35, "asymmetry": 0.1, "Vzz_axis": "towards a neighbouring Rh", "isotope": "87Sr", "quadrupole_coupling_size_MHz": 24.7, "highest_NQR_line_MHz": 4.11}, "Sr4": {"Vzz_1e21_V_per_m2": -0.26, "asymmetry": 0.95, "isotope": "87Sr", "quadrupole_coupling_size_MHz": 1.91, "highest_NQR_line_MHz": 0.294}, "Sr5": {"Vzz_1e21_V_per_m2": -3.68, "asymmetry": 0.08, "Vzz_axis": "towards a neighbouring Rh", "isotope": "87Sr", "quadrupole_coupling_size_MHz": 27.2, "highest_NQR_line_MHz": 4.53}, "Sr6": {"Vzz_1e21_V_per_m2": -3.72, "asymmetry": 0.09, "Vzz_axis": "towards a neighbouring Rh", "isotope": "87Sr", "quadrupole_coupling_size_MHz": 27.5, "highest_NQR_line_MHz": 4.57}, "Sr7": {"Vzz_1e21_V_per_m2": -3.41, "asymmetry": 0.1, "Vzz_axis": "towards a neighbouring Rh", "isotope": "87Sr", "quadrupole_coupling_size_MHz": 25.1, "highest_NQR_line_MHz": 4.19}, "Rh": {"Vzz_1e21_V_per_m2": -1.09, "asymmetry": 0.15}}}, "ground_state": {"method": "r²SCAN", "program": "dft", "energy_above_hull_meV_per_atom": 6, "magnetic_order": "ferromagnetic", "kind_of_order_is_decided_in_this_method": false}, "notes_on_the_results": {"notes": ["The run for the nuclei lost most of the crystal's weak moments, so its values aren't those of the magnetic state.", "At Sr4, a coarser mesh of k-points changes the gradient by 11%.", "At Rh, a coarser mesh of k-points may change the gradient by up to a quarter, or by 0.04 × 10²¹ V/m² where it is small.", "Where the asymmetry is near 1, Vzz's sign and axis say little.", "The remaining notes are on the crystal's structure and ground state.", "The magnetic order is undecided, since a rougher run with opposed spins, which are slight within the atomic spheres, ended near or below parallel spins and wasn't followed up. DFT often gives a metal weak moments that the real one lacks, so this one's may not be real."]}, "run_times": {"this_property": ["r²SCAN single point with electric field gradients, 2 runs (15 atoms, spin-polarised): 5.8 min (140 k-points) and 13 min (294 k-points) on 16 vCPUs (AMD EPYC)."]}}